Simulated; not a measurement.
{"formula": "Cs3Cu2I5", "space_group": "Pnma", "property": "relaxed structure and ground state", "method": {"name": "rVV10", "program": "VASP 6.6.1", "in_general": "The crystal is relaxed with density functional theory in VASP, a plane-wave PAW code, using rVV10, a nonlocal van der Waals functional, with spin. DFT starts from a learned potential's guess (PET-MAD or PET-OMat) where that lies near the starting structure, and from the starting structure too where the guess goes far. A few collinear magnetic orders are tried wherever a moment survives, and the relaxation keeps the starting symmetry unless such an order lowers it. All this is at 0 K, for perfectly ordered crystals, without zero-point energy, spin–orbit coupling or a Hubbard U. VASP gives the energies, forces and stresses, and our own optimiser moves the atoms and the cell, with the stress corrected for the finite cutoff.", "caveats": ["Spin–orbit coupling, which is left out, may narrow this gap. In our tests on 207 iodides, pooled over methods from PBE and r²SCAN to hybrids and G₀W₀, it took 0.2 eV off the gap in the median, and up to 0.5."]}, "values": {"volume_Å3_per_atom": 41.84, "density_g_per_cm3": 4.6, "formation_energy_eV_per_atom": -1.021, "band_gap_eV": 2.24, "least_direct_gap_eV": 2.24, "magnetic_order": "none"}, "structure": {"cell": {"a": 10.149, "b": 11.629, "c": 14.182}, "sites": [["Cs", "4c", 0.0848, 0.25, 0.0514], ["Cs", "8d", 0.0512, 0.5115, 0.3212], ["Cu", "4c", 0.2068, 0.25, 0.4521], ["Cu", "4c", 0.2465, 0.25, 0.6274], ["I", "4c", 0.1597, 0.25, 0.796], ["I", "4c", 0.2962, 0.25, 0.281], ["I", "4c", 0.4559, 0.25, 0.0116], ["I", "8d", 0.1929, 0.5548, 0.0506]], "relaxed_in": "rVV10", "starting_structure": "a measured one from the Crystallography Open Database", "before_relaxation": {"space_group": "Pnma", "cell": {"a": 10.174, "b": 11.653, "c": 14.362}, "sites": [["Cs", "4c", 0.0948, 0.25, 0.0506], ["Cs", "8d", 0.0524, 0.5103, 0.3217], ["Cu", "4c", 0.2125, 0.25, 0.4527], ["Cu", "4c", 0.2409, 0.25, 0.6299], ["I", "4c", 0.1574, 0.25, 0.7931], ["I", "4c", 0.3012, 0.25, 0.2837], ["I", "4c", 0.4682, 0.25, 0.0108], ["I", "8d", 0.1918, 0.5609, 0.0516]]}}, "measured": ["Measured at an unlisted temperature: a = 10.174 Å, b = 11.653 Å and c = 14.362 Å (Jiang et al., RSC Advances, 2023; COD 7246300). The relaxed volume is 1.7% smaller. In the measured cell, the relaxed fractional coordinates put every atom within 0.13 Å of its measured place."], "notes_on_the_results": {"notes": ["Relaxed Cs₃Cu₂I₅: space group Pnma, 40 atoms in the primitive cell, 41.84 Å³ per atom, 4.60 g/cm³", "Neighbours: Cs1 has 8 I at 3.70 to 3.90 Å and 1 Cu at 3.84 Å [CsI₈ triangular dodecahedron]. Cs2 has 9 I at 3.87 to 4.25 Å and 2 Cu at 3.90 and 4.17 Å. Cu1 has 1 Cu at 2.52 Å and 4 I (1 at 2.59, 1 at 2.60 and 2 at 2.85 Å) [CuI₄ tetrahedron, uneven bonds, angles 105 to 122°]. Cu2 has 1 Cu at 2.52 Å and 4 I (1 at 2.55, 2 at 2.59 and 1 at 3.55 Å) [CuI₄, with angles of 88, 104, 118 and 122°]. I1 has 1 Cu at 2.55 Å and 5 Cs (1 at 3.70, 2 at 3.88 and 2 at 4.05 Å). I2 has 1 Cu at 2.59 Å and 6 Cs at 3.77 to 4.25 Å. I3 has 2 Cu at 2.60 and 3.55 Å and 5 Cs (1 at 3.81, 2 at 3.87 and 2 at 3.97 Å). I4 has 2 Cu at 2.59 and 2.85 Å (55° apart) and 5 Cs at 3.71 to 4.23 Å.", "Formation energy: −1.021 eV per atom, from bcc Cs (space group Im-3m), fcc Cu (space group Fm-3m) and solid I₂ (space group Cmce).", "Magnetism: no moments survive from a start with parallel spins.", "Band gap (rVV10): 2.24 eV, direct, at Γ. Spin–orbit coupling, which is left out, may narrow this gap. In our tests on 207 iodides, pooled over methods from PBE and r²SCAN to hybrids and G₀W₀, it took 0.2 eV off the gap in the median, and up to 0.5."]}, "run_times": {"this_calculation": ["The learned potential PET-MAD, first guess at the structure, which DFT may not use (40 atoms): 18 s on 4 vCPUs (AMD EPYC).", "VASP, rVV10 single point (40 atoms, 4 k-points, spin-polarised, light settings): 10 min on 32 vCPUs (Intel Xeon).", "The learned potential PET-OMat, finite-difference Hessian to precondition DFT's relaxation, 2 runs (40 atoms): 9 to 15 s each on 4 vCPUs (AMD EPYC).", "VASP, rVV10 relaxation, 2 runs (40 atoms): 25 min (4 k-points, 6 steps) and 40 min (3×3×3 k-mesh, 3 steps) on 32 vCPUs (AMD EPYC).", "VASP, rVV10 single point with band energies (40 atoms, 8 k-points, bands at 47 k-points): 28 min on 32 vCPUs (AMD EPYC).", "Together these used 55 vCPU-hours."]}}